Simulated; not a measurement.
{"formula": "CsAlCl4", "space_group": "Pnma", "property": "refractive index and optical absorption", "method": {"name": "r²SCAN+rVV10 by independent particles, moved to HSE06's gap, without excitons, local fields, phonons or spin–orbit coupling", "program": "dft", "known_error": "In our tests on 54 crystals with direct gaps over 1.2 eV, it missed the refractive index measured below the gap by 3% on average, while Abbe numbers were about a quarter too high, and absorption near the edge was often only half the measured."}, "notes": ["The onsets rest on HSE06's gap, which is too narrow in such halides, and leave out excitons, which lower a real edge and so take back part of that error. In our tests on five, that gap lay from 1.5 eV under the measured edge of absorption to 0.3 above it.", "The remaining notes are on the crystal's structure and ground state.", "The gap of a halide in r²SCAN+rVV10 is typically 25 to 35% too narrow, by our tests."], "structure": {"cell": {"a": 11.567, "b": 6.985, "c": 9.224}, "sites": [["Cs", "4c", 0.1799, 0.25, 0.1698], ["Al", "4c", 0.0736, 0.25, 0.6935], ["Cl", "4c", 0.2226, 0.25, 0.5555], ["Cl", "4c", 0.4148, 0.25, 0.9251], ["Cl", "8d", 0.0832, 0.0032, 0.8316]], "relaxed_in": "r²SCAN+rVV10", "starting_structure": "a measured one from the Crystallography Open Database"}, "values": {"refractive_index_at_long_wavelengths": 1.62, "electronic_permittivity": 2.61, "refractive_index_at_589_nm": 1.63, "refractive_index_at_589_nm_by_polarisation": {"along a": 1.64, "along b": 1.63, "along c": 1.63}, "birefringence_at_long_wavelengths": 0.009, "birefringence_at_589_nm": 0.009, "abbe_number": 53, "onset_of_direct_absorption_at_1_per_μm_eV": 7.3, "onset_above_band_gap_eV": 0.32, "onset_of_direct_absorption_at_10_per_μm_eV": 7.95, "direct_absorption_at_589_nm_per_μm": 0, "efficiency_of_an_ideal_solar_cell_0.5_μm_thick_by_direct_absorption_percent": 0.0}, "ground_state": {"method": "r²SCAN+rVV10", "program": "dft", "energy_above_hull_meV_per_atom": 0, "magnetic_order": "none"}, "notes_on_the_results": {"notes": ["Every transition is moved up by 0.75 eV, which makes the least direct gap 6.98 eV, as in HSE06. That is also its band gap.", "The transition across r²SCAN+rVV10's least direct gap, at Γ, is weak: its Kane energy 2|p|²/m is 0.02 eV, as a mean over polarisations (0.00 along a, 0.07 along b and 0.00 along c). The first transition at that point whose mean Kane energy is 1 eV or more lies 0.29 eV higher.", "Direct absorption that is under 1 per μm, but can still matter in a thick piece, begins at the least direct gap of 6.98 eV.", "Some polarisation reaches 1 per μm at 7.26 eV, and at 7.44 eV all of them do, a spread of 0.19 eV. By axis, it is first reached at 7.44 eV along a, 7.26 eV along b and 7.33 eV along c.", "Up to 14 eV, the mean ε₂, smoothed, has peaks of 4.0 at 9.0 eV and 4.9 at 10.4 eV."]}, "run_times": {"this_property": ["HSE06 single point with band energies (24 atoms, 8 k-points, bands at 4 k-points): 23 s on 32 vCPUs (AMD EPYC).", "r²SCAN+rVV10 single point with independent-particle optics, 2 runs (24 atoms, 24 k-points): 56 s (1 k-point for the optics, 80 empty bands) and 14 min (140 empty bands) on 4 vCPUs (AMD EPYC).", "Together these used 71 vCPU-minutes."]}}